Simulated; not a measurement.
{"formula": "Zr4PdCu3", "space_group": "Pmm2", "property": "relaxed structure and formation energy", "method": {"name": "r²SCAN", "program": "dft", "known_error": "On alloys and other crystals with few anions or none in our tests, it missed measured formation enthalpies by 0.05 eV per atom and volumes by 1.5% on average. Its competing phases and elements may have used any of our builds. Put on one zero, their energies agreed within 0.13 meV per atom in nine of ten, but about one magnetic run in fifty ended in another state."}, "notes": ["A learned potential took the relaxation's first steps, and DFT finished it. No distortion of lower symmetry was looked for, except any that an order of spins or orbitals brings, so the crystal may be unstable against one.", "The hull is built from a list of measured and predicted phases of these elements, in the same method. Most of those were relaxed by a learned potential and then loosely by DFT, which in a few left the potential's cell as it was.", "In our tests the cohesive energies of 22 transition metals missed by 0.4 eV per atom on average, and a compound carries its elements' errors in proportion.", "The states at the Fermi level are averaged over about 0.1 eV.", "A label such as Zr1 counts that element's sites, in the structure's order.", "The formation energy is relative to ω-Zr (lower in r²SCAN than its usual form), fcc Pd (ferromagnetic in r²SCAN, unlike the real metal; the moments lower that metal by about 10 meV per Pd atom) and fcc Cu.", "Our list of phases has no other structure of this formula, so none was compared."], "caution": "Some of these results are doubtful; see the notes after them.", "structure": {"cell": {"a": 3.306, "b": 4.178, "c": 10.377}, "sites": [["Zr", "1a", 0, 0, 0], ["Zr", "1b", 0, 0.5, 0.2872], ["Zr", "1c", 0.5, 0, 0.4887], ["Zr", "1d", 0.5, 0.5, 0.7871], ["Pd", "1a", 0, 0, 0.7175], ["Cu", "1b", 0, 0.5, 0.5596], ["Cu", "1c", 0.5, 0, 0.2134], ["Cu", "1d", 0.5, 0.5, 0.0659]], "relaxed_in": "r²SCAN", "before_relaxation": {"source": "a calculated one from the Alexandria database", "space_group": "Pmm2", "cell": {"a": 3.285, "b": 4.23, "c": 10.472}, "sites": [["Zr", "1a", 0, 0, 0], ["Zr", "1b", 0, 0.5, 0.2959], ["Zr", "1c", 0.5, 0, 0.4919], ["Zr", "1d", 0.5, 0.5, 0.7971], ["Pd", "1a", 0, 0, 0.7201], ["Cu", "1b", 0, 0.5, 0.5665], ["Cu", "1c", 0.5, 0, 0.2181], ["Cu", "1d", 0.5, 0.5, 0.0734]]}}, "values": {"formation_energy_eV_per_atom": -0.258, "energy_above_hull_meV_per_atom": 41, "cohesive_energy_eV_per_atom": 5.08, "band_gap_eV": 0.0, "states_at_fermi_level_per_eV_per_atom": 0.73, "unenhanced_sommerfeld_coefficient_mJ_per_K2_per_mol_of_atoms": 1.73, "density_g_per_cm3": 7.67, "volume_Å3_per_atom": 17.92, "magnetic_order": "antiferromagnetic", "kind_of_order_is_decided_in_this_method": false, "net_moment_μB_per_formula_unit": 0.0, "dimensions_of_bonding": 3, "is_polar": true, "nearest_neighbours_Å": {"Cu–Cu": 2.59, "Pd–Cu": 2.66, "Zr–Cu": 2.75, "Zr–Pd": 2.76}, "neighbours": {"Zr1": "6 Cu (4 at 2.75 and 2 at 2.76 Å), 1 Pd at 2.93 Å and 6 Zr (2 at 3.31 and 4 at 3.46 Å)", "Zr2": "7 Cu (4 at 2.77 and 3 at 2.83 Å) and 6 Zr (2 at 3.31 and 4 at 3.39 Å)", "Zr3": "5 Cu (4 at 2.76 and 1 at 2.86 Å), 2 Pd at 2.89 Å and 6 Zr (2 at 3.31 and 4 at 3.39 Å)", "Zr4": "4 Pd at 2.76 Å, 3 Cu (2 at 2.88 and 1 at 2.89 Å) and 6 Zr (2 at 3.31 and 4 at 3.46 Å)", "Pd": "2 Cu at 2.66 Å, 7 Zr (4 at 2.76, 2 at 2.89 and 1 at 2.93 Å) and 2 Pd at 3.31 Å", "Cu1": "2 Pd at 2.66 Å, 7 Zr (4 at 2.76, 1 at 2.83 and 2 at 2.88 Å) and 2 Cu at 3.31 Å", "Cu2 and Cu3": "4 Cu (2 at 2.59 and 2 at 3.31 Å) and 7 Zr at 2.75 to 2.89 Å"}, "lowest_mixture_of_other_formulas": [{"formula": "Zr7Cu10", "space_group": "Cmce", "share_of_atoms": 0.637, "formation_energy_eV_per_atom": -0.183, "structure_is_from": "the Materials Project"}, {"formula": "Zr2Pd", "space_group": "I4/mmm", "share_of_atoms": 0.338, "formation_energy_eV_per_atom": -0.49, "structure_is_from": "the Materials Project"}, {"formula": "ZrPd", "space_group": "Cmcm", "share_of_atoms": 0.025, "formation_energy_eV_per_atom": -0.68, "structure_is_from": "the Materials Project"}], "energy_above_that_mixture_meV_per_atom": 41}, "notes_on_the_results": {"notes": ["The magnetic order is undecided, since the lowest states are too close to rank with confidence. DFT often gives a metal weak moments that the real one lacks, so this one's may not be real."]}, "run_times": {"relaxation_and_ground_state": ["The learned potential PET-MAD, first guess at the structure, which DFT may not use (8 atoms): 20 s on 4 vCPUs (AMD EPYC).", "r²SCAN single point, 9 runs (8 atoms): from 18 s (72 k-points, spin-polarised) to 61 s (252 k-points, spin-polarised, light settings) on 4 vCPUs, summing to 6.4 min.", "r²SCAN single point, 13 runs (spin-polarised): from 20 s (16 atoms, 126 k-points, light settings) to 2.1 min (32 atoms, 60 k-points, light settings) on 16 vCPUs (AMD EPYC), summing to 12 min.", "r²SCAN relaxation (8 atoms, 270 k-points, spin-polarised, 6 steps): 36 s on 16 vCPUs (Intel Xeon).", "r²SCAN single point with band energies (16 atoms, 312 k-points, bands at 174 k-points, spin-polarised): 88 s on 16 vCPUs (AMD EPYC).", "Together these used 4.1 vCPU-hours."]}}